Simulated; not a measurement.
{"formula": "Zn2OS", "space_group": "I-42d", "property": "point defect", "of": {"defect": "S vacancy"}, "method": {"name": "DD-RSH-CAM supercell at one k-point, with the atoms held where r²SCAN left them after a search in PBEsol, and corrected for its size", "program": "VASP 6.6.1, with our DFT code for the band gap and the permittivities, and pydefect 0.10.1 for the correction", "known_error": "Seven anion vacancies' levels were 0.2 eV from measured ones on average."}, "notes": ["Charges from +2 to 0 were calculated, in a supercell of 64 atoms whose images lie 9.9 Å apart. There, at one mean-value k-point, away from Γ, VASP relaxed seven defect structures with PBEsol, and then, with r²SCAN, the best at each charge that the defect held. A relaxation stops, often at its first step in the second functional, once it is predicted to gain under 4 meV more in the first or 8 meV in the second, and that gain is counted. One that runs out of steps may have up to 50 meV left. The size correction (after Kumagai and Oba) uses a static permittivity of 9.4 to 9.7 by axis.", "In our tests on nine oxides of Zn, Cd or main-group metals, DD-RSH-CAM's gap was always wider than the measured one, by 0.7 eV on average. So this gap may be too wide, and levels may lie nearer one edge or both than is given.", "The remaining notes are on the crystal's structure and ground state.", "The gap of an oxide of Zn, Cd, In or tetravalent Sn in r²SCAN is often half the real one."], "caution": "Some of these results are doubtful; see the notes after them.", "values": {"host_band_gap_eV": 3.34, "stable_charges": [2, 0], "further_charges_may_be_stable": true, "transition_levels": [{"charges": "+2/0", "above_valence_band_eV": 2.39, "below_conduction_band_eV": 0.94}]}, "structure": {"cell": {"a": 4.958, "c": 9.901}, "sites": [["Zn", "8d", 0.1943, 0.25, 0.125], ["O", "4a", 0, 0, 0], ["S", "4b", 0, 0, 0.5]], "relaxed_in": "r²SCAN", "starting_structure": "a calculated one from the Open Quantum Materials Database"}, "ground_state": {"method": "r²SCAN", "program": "our DFT code", "energy_above_hull_meV_per_atom": 65, "magnetic_order": "none"}, "notes_on_the_results": {"notes": ["VASP then ran DD-RSH-CAM on three of the defect's structures and on the perfect cell, with the atoms held. Those are the states that were stable in r²SCAN or might become so, and the hybrid hasn't tested any other charge. The valence-band top is the perfect cell's highest level, moved by r²SCAN's step from its k-point to the true top, and the gap of 3.3 eV is DD-RSH-CAM's by our DFT code. DD-RSH-CAM's share of exact exchange falls from 100% at short range to 19% at long range, which is the inverse of the crystal's electronic permittivity, and is half way between at 0.4 Å.", "As the Fermi level rises through the gap, the defect's charge goes from +2 to 0. (+2/0) lies 2.39 eV above the valence-band top and 0.94 eV below the conduction-band bottom. It takes more than one electron at once (negative U), and there the charge +1 lies 0.20 eV higher. No negative state was found to be stable in the gap.", "Counting from the valence-band top, the study from r²SCAN's energies, in HSE06's gap of 2.6 eV, has (+2/0) at 1.87 eV. That puts (+2/0) 0.68 eV below HSE06's conduction-band bottom.", "At a charge of +2, its 4 nearest Zn (at first 2.32 Å away) move about 0.4 Å outwards. At a charge of 0, its 4 nearest Zn (at first 2.32 Å away) move about 0.35 Å inwards.", "No run was made at a negative charge, since the search stops where PBEsol shows no level of the defect's own for more electrons, so such a state isn't ruled out."]}, "run_times": {"this_property": ["Our DFT code, r²SCAN DFPT permittivity and Born charges with their ground state (8 atoms, 128 k-points, further k-points of its own for the field's response): 29 s on 4 vCPUs (AMD EPYC 9R45).", "Our DFT code, RPA@r²SCAN dielectric matrix at one q-point with its ground state (8 atoms, 9 k-points, 1,092 empty bands, 150 eV screening cutoff): 15 s on 16 vCPUs (AMD EPYC).", "Our DFT code, DD-RSH-CAM single point (8 atoms, 75 k-points): 17 s on 16 vCPUs (AMD EPYC).", "Our DFT code, DD-RSH-CAM's screened stand-in single point with band energies (8 atoms, 75 k-points, bands at 1 k-point): 22 s on 16 vCPUs (AMD EPYC).", "Our DFT code, r²SCAN single point (8 atoms, 75 k-points): 6 s on 4 vCPUs (Intel Xeon).", "Our DFT code, HSE06 single point with band energies (8 atoms, 75 k-points, bands at 1 k-point): 17 s on 16 vCPUs (AMD EPYC).", "Our DFT code, r²SCAN single point with band energies (8 atoms, 147 k-points, bands at 4 k-points): 8 s on 4 vCPUs (AMD EPYC).", "Our DFT code, r²SCAN DFPT Γ-point phonons, permittivity and Born charges with their ground state (8 atoms, 128 k-points, 432-point k-mesh for the density and further k-points of its own for the field's response): 28 s on 16 vCPUs (AMD EPYC).", "pydefect, finite-size charge corrections, 8 runs: 2 to 3 s each on 4 vCPUs, summing to 19 s.", "Its runs, timed or not, include those on the perfect crystal, and the semilocal search for the defect's structures."]}}